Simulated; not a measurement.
{"formula": "Ca3As4", "space_group": "Fdd2", "property": "surface energy and band edges", "of": {"face": "(1 0 1)", "terminations": ["As, with 2 Ca at 0.72 Å beneath it as cut", "Ca, with As at 0.25 Å and As at 2.01 Å beneath it as cut"]}, "method": {"name": "r²SCAN+rVV10 on a slab", "program": "dft"}, "notes": ["The cut isn't flat, but goes round some atoms.", "The cut breaks 18.5 Ca–As (2.99 to 3.14 Å) bonds per nm², for the two new faces together.", "The slab's two sides differ, so its energy and stress are their means, and any pair of numbers is in the order of the terminations.", "The slab is bare and stoichiometric. A learned potential (PET-OMat) chose its cut."], "caution": "Some of these results are doubtful; see the notes after them.", "values": {"mean_surface_energy_J_per_m2": null, "ionisation_energy_eV": null, "electron_affinity_eV": null}, "structure": {"cell": {"a": 14.242, "b": 16.889, "c": 5.686}, "sites": [["Ca", "8a", 0, 0, 0], ["Ca", "16b", 0.0045, 0.1669, 0.4563], ["As", "16b", 0.0831, 0.3312, 0.4636], ["As", "16b", 0.0889, 0.4949, 0.0034]], "relaxed_in": "r²SCAN+rVV10", "starting_structure": "a calculated one, made by putting other elements into a structure from the Materials Project or the Crystallography Open Database and relaxing it with the learned potential PET-OMat", "slab": {"atoms": 84, "thickness_A": 15.8, "surface_cell": {"a": 7.67, "b": 16.89, "gamma": 90.0}}}, "ground_state": {"method": "r²SCAN+rVV10", "program": "dft", "energy_above_hull_meV_per_atom": 3, "magnetic_order": "none"}, "notes_on_the_results": {"notes": ["As cut, the slab seems to have an electric field inside, from a polar cut or from charge that passes between its sides, and it wasn't relaxed. Another termination of this face needn't have one. Such a field tilts a slab's levels, and makes its energy depend on its thickness. So its figures are unreliable, and none is given as a value.", "The remaining notes are on the crystal's structure and ground state.", "At its size, the gap in r²SCAN+rVV10 is typically 20 to 40% too narrow, by our tests, and can be under half the real one."], "on_the_method": {"known_error": "None applies, since it gives no value."}}, "run_times": {"this_property": ["The learned potential PET-OMat, first guess at the structure, which DFT may not use (14 atoms): 9 s on 4 vCPUs (AMD EPYC).", "The learned potential PET-OMat, screening and relaxations of candidate slabs, 3 runs (at most 128 atoms): from 85 s (1 face) to 6.9 min (16 faces) on 16 vCPUs (Intel Xeon), summing to 9.9 min.", "r²SCAN+rVV10 relaxation in a fixed cell, 10 runs (cell with vacuum): from 30 s (28 atoms, 12 k-points, 6 steps) to 7.0 min (84 atoms, 15 k-points, 12 steps) on 16 vCPUs (AMD EPYC), summing to 27 min.", "r²SCAN+rVV10 single point, 19 runs: from 19 s (14 atoms, 130 k-points) to 5.8 min (84 atoms, 30 k-points, cell with vacuum) on 16 vCPUs (AMD EPYC), summing to 47 min.", "r²SCAN+rVV10 single point (14 atoms, 100 k-points): 31 s on 4 vCPUs (AMD EPYC).", "r²SCAN+rVV10 single point with band energies, 3 runs (84 atoms, cell with vacuum): from 6.3 min (30 k-points, bands at 13 k-points) to 8.5 min (30 k-points, bands at 14 k-points) on 16 vCPUs (AMD EPYC), summing to 22 min.", "r²SCAN+rVV10 single point with band energies (14 atoms, 75 k-points, bands at 1 k-point): 15 s on 4 vCPUs (AMD EPYC).", "HSE06 single point with band energies (14 atoms, 75 k-points, bands at 4 k-points): 71 s on 16 vCPUs (AMD EPYC).", "HSE06 single point, 3 runs (56 atoms, cell with vacuum): from 7.3 min (4 k-points) to 9.6 min (6 k-points) on 16 vCPUs, summing to 24 min.", "Together these used 35 vCPU-hours.", "These runs were for 5 cuts of its faces together."]}}